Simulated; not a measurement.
{"formula": "Ba3CrPu2O9", "space_group": "P3m1", "property": "Bader charges", "method": {"name": "r²SCAN+U (U = 1 eV on Cr and 1 eV on Pu), with Bader's analysis of the density", "program": "our DFT code", "known_error": "In our tests on over 100 crystals, our DFT code's and VASP's mean charges of an element differed by 0.01 e in the median, and by about 0.3 e at most, in perchlorates, where our DFT code's match a calculation with all the electrons."}, "notes": ["Sites are numbered by element in the order of the structure's list, and are given only where an element's atoms differ by 0.05 e or more.", "A Bader charge is not an oxidation state: in a salt it's usually smaller, and in an alloy it also counts how the atoms share the space.", "Our own script averages the atoms' charges, and gives any maximum of the density on a bond between two like atoms of a non-metal or metalloid to those atoms.", "The values leave out spin–orbit coupling.", "The remaining notes are on the crystal's structure and ground state.", "In our tests on oxides, the gap in r²SCAN with a U missed measured ones by 0.5 eV on average, and was about as often too wide as too narrow.", "r²SCAN+U can choose the wrong magnetic order, or give one to a crystal that really has none.", "With a U, an order of the d orbitals can distort a crystal far more than it really does."], "caution": "The crystal's structure or ground state is in some doubt; see the notes after the results.", "structure": {"cell": {"a": 5.97, "c": 7.381}, "sites": [["Ba", "1a", 0, 0, 0], ["Ba", "1b", "1/3", "2/3", 0.3422], ["Ba", "1c", "2/3", "1/3", 0.6571], ["Cr", "1a", 0, 0, 0.4978], ["Pu", "1b", "1/3", "2/3", 0.8178], ["Pu", "1c", "2/3", "1/3", 0.1817], ["O", "3d", 0.1621, 0.8379, 0.6584], ["O", "3d", 0.4978, 0.5022, 0.9922], ["O", "3d", 0.842, 0.158, 0.3432]], "relaxed_in": "r²SCAN+U (U = 1 eV on Cr and 1 eV on Pu)", "starting_structure": "a calculated one from the Alexandria database"}, "values": {"mean_charges_e": {"Ba": 1.58, "Cr": 1.88, "Pu": 2.46, "O": -1.28}, "charges_of_unlike_sites_e": {"Pu1": 2.53, "Pu2": 2.38}, "mean_basin_volumes_Å3": {"Ba": 23.0, "Cr": 7.9, "Pu": 14.6, "O": 13.5}}, "ground_state": {"method": "r²SCAN+U", "program": "our DFT code", "energy_above_hull_meV_per_atom": 25, "magnetic_order": "ferrimagnetic", "kind_of_order_is_decided_in_this_method": false}, "notes_on_the_results": {"notes": ["The remaining notes are on the crystal's structure and ground state.", "The crystal's structure is within 0.1 Å of space group P-3m1.", "The crystal's relaxation began in space group P-3m1 with 15 atoms in the primitive cell, and didn't keep that symmetry.", "The ground state's moments on plutonium are the spins alone, without the orbital moments that spin–orbit coupling brings. The real moments on plutonium, and their order, may be quite different, or they may vanish.", "The magnetic order is undecided, since the lowest states are too close to rank with confidence.", "The gap depends on the order: in r²SCAN+U and on the same k-points, another state, with opposed spins and no net moment, has a gap that is 0.05 eV narrower."]}, "run_times": {"this_property": ["Our DFT code, r²SCAN+U single point with Bader charges (15 atoms, 192 k-points, spin-polarised): 83 s on 16 vCPUs (Intel Xeon)."]}}